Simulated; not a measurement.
{"material": "amorphous SiO₂/largely crystalline HfO₂ with an oxide layer of 75% Tc and 25% Nb", "family": "dipole layers between amorphous silica and largely crystalline hafnia", "design": {"dopant": "Nb", "codopant": "Tc", "share": 75}, "added_cations_1e14_per_cm2": {"Nb": 1.81, "Tc": 5.44}, "method": "Learned potentials made this structure. NEP89 quenched the two films, and PET-MAD relaxed them, and then, with every mass set to 25 u, melted the middle of the stack at 5000 K, held it at 3200 K for 4.5 ps, cooled it to 1400 K in 9 ps and then to 100 K, and relaxed it. r²SCAN at 500 eV (PAW, Γ point, dipole correction) then relaxed it for up to 12 steps, towards 0.12 eV/Å. Atoms tagged 0 stayed where the potentials put them, and those tagged 2 moved as one body. The undoped stacks' and crystalline oxides' values were calculated beforehand in the DFT code, with the same PAW files. A threshold shift is the vacuum step of a blank, which is the same stack with a layer of HfO₂, less this stack's. In trials with Tc alone, no chain of bonds joined the silica to the hafnia in 8 of 11 cells. The shift of such a cell is that of two separate faces with the oxide between them, and not of a bonded gate stack.", "check_against_measurements": "This method missed its check: for six elements, differences between mean shifts were 0.32 V off, where 0.25 was allowed and predicting no change gives 0.44. That supports a large change's direction, and not its size. The other quantities are unchecked. No measured shift was compared for Nb. No measured shift was compared for Tc.", "limits": "There is no silicon channel, gate metal or fixed charge, and the layer was put at the interface by hand. The potentials have no explicit long-range electrostatics. PET-MAD's energies favour large dipoles more than r²SCAN's do, so it probably exaggerates differences between layers. The slab's free faces can set its gap. The melt's height is fixed by an assumed volume for each oxide, which the added thickness mostly repeats.", "note": "This is one small glass. Its step scatters from glass to glass by 0.6 to 1.2 V, depending on the layer, so only the mean of many is a prediction. A state's shares are as the DFT code divides it among the atoms, and another division would give other shares.", "zero_of_the_shifts": "The blank only adds HfO₂ to HfO₂, which should shift nothing, yet its vacuum step lies 0.26 ± 0.05 V from that of the stack with no layer, for an unknown cause. So the zero of these shifts is unsure by about that much, and those from the blank were mostly more negative than the measured ones.", "r2SCAN": {"vacuum_step_hafnia_less_silica_eV": -1.395, "slab_gap_eV": 1.265, "highest_filled_state_shares": {"O": 0.95, "Si": 0.0, "Hf": 0.04, "Tc": 0.0, "Nb": 0.0}, "lowest_empty_state_shares": {"O": 0.47, "Si": 0.0, "Hf": 0.03, "Tc": 0.49, "Nb": 0.0}, "threshold_shift_V": 0.104, "largest_force_left_eV_per_angstrom": 1.633, "dopants": {"Nb": {"effective_coordination_number": 3.83, "oxygen_bond_angstrom": 1.851, "share_of_its_oxygens_on_Si": 0.25, "share_of_its_oxygens_on_Hf": 0.62}, "Tc": {"effective_coordination_number": 4.04, "oxygen_bond_angstrom": 1.736, "share_of_its_oxygens_on_Si": 0.15, "share_of_its_oxygens_on_Hf": 0.46}}, "Si_O_Si_bridges": 45, "oxygens_on_one_Si": 6, "O_O_bonds": 0}, "structure_from_the_learned_potentials": {"cell_angstrom": [10.5, 10.5, 32.0], "elements": "O Si O Si O O O Si Si Si Si O O O O O O O Si O O O O O O O O Si Si O O O Si Si Si Si O O O O O Si O Si Si O O Si O O O Si Si Si O O Si O O O O O O O O O O Si Si O O Si O O O Hf Hf O O O O Hf Hf O O Hf O O O Hf Hf O Hf O O O O O O Hf Hf Hf O Hf Hf O O O O O O O O O Hf Hf Hf O O O O Hf Hf O O O Hf O O Hf O Hf Hf O Hf O O O O Hf O O O O O O O O O Tc O O O Tc O O O O O Tc O O O Nb O O Nb O O Tc O O O O O O Tc Tc", "tags": "0001110010001000011100110010001011000011000011100001111111001111101111101221112211222212211111211122221112111111111222212222221111212121221222221111111111111111111111111111111111", "positions_angstrom": [[5.39, 8.342, 5.89], [2.246, 3.444, 5.973], [2.34, 6.485, 7.958], [2.337, 8.974, 11.554], [9.171, 5.183, 10.763], [7.886, 6.427, 13.055], [1.194, 2.421, 5.256], [0.856, 8.887, 6.472], [7.936, 4.392, 10.092], [4.861, 2.137, 6.588], [2.404, 6.354, 6.328], [0.125, 1.775, 7.581], [9.586, 9.462, 10.474], [1.341, 10.381, 6.034], [5.27, 7.155, 8.205], [6.27, 3.005, 6.6], [5.158, 4.375, 8.448], [3.341, 3.638, 10.135], [1.613, 1.328, 11.363], [5.411, 6.553, 12.643], [3.773, 2.955, 5.681], [7.704, 4.504, 8.484], [7.378, 2.417, 14.853], [3.71, 6.087, 10.789], [3.962, 6.274, 5.96], [1.108, 8.76, 8.069], [2.384, 8.228, 10.12], [6.443, 4.4, 7.453], [5.823, 9.786, 6.503], [7.312, 9.922, 5.914], [7.336, 0.283, 10.287], [1.628, 7.661, 5.734], [6.65, 5.556, 12.479], [6.976, 1.744, 10.827], [0.986, 2.712, 8.561], [5.941, 8.342, 9.061], [6.418, 5.698, 6.461], [5.719, 9.681, 8.132], [2.627, 0.051, 11.365], [0.888, 8.779, 12.238], [4.353, 1.982, 8.139], [0.433, 1.247, 6.077], [5.031, 0.62, 6.03], [8.786, 10.09, 6.467], [10.13, 9.768, 11.974], [5.263, 8.249, 10.52], [3.471, 8.236, 12.416], [1.553, 7.498, 8.971], [9.752, 8.802, 6.204], [9.444, 0.815, 5.615], [1.853, 4.984, 5.638], [2.953, 4.74, 11.259], [0.168, 5.184, 10.191], [4.473, 7.288, 11.57], [0.175, 0.805, 11.964], [2.235, 2.47, 12.307], [6.343, 2.644, 13.599], [5.578, 2.36, 10.322], [0.121, 3.906, 9.208], [8.699, 10.322, 8.082], [7.544, 8.314, 9.314], [6.706, 5.06, 10.928], [6.434, 4.211, 13.36], [0.316, 6.637, 9.514], [1.448, 1.789, 9.815], [2.088, 3.343, 7.572], [1.35, 4.99, 11.266], [8.322, 9.732, 9.526], [4.586, 3.103, 9.28], [8.119, 2.812, 10.431], [6.878, 1.674, 12.449], [5.295, 6.881, 6.603], [0.816, 0.689, 23.145], [7.721, 0.556, 26.74], [7.393, 9.306, 24.927], [7.684, 7.396, 21.01], [4.808, 2.168, 22.663], [8.728, 2.485, 20.836], [10.162, 0.56, 26.689], [4.864, 9.312, 24.73], [8.84, 7.628, 22.683], [7.395, 4.114, 21.359], [1.03, 4.055, 25.215], [2.47, 4.054, 26.742], [4.911, 7.56, 26.689], [8.866, 5.806, 26.315], [8.613, 3.932, 22.911], [7.721, 4.055, 26.744], [2.143, 2.305, 24.928], [10.002, 2.391, 22.631], [7.405, 0.632, 20.972], [9.134, 2.346, 17.194], [4.855, 5.918, 22.578], [6.506, 9.282, 21.131], [2.471, 0.554, 26.742], [8.479, 0.374, 19.281], [7.048, 3.698, 19.16], [8.847, 0.382, 22.34], [7.393, 2.307, 24.928], [3.615, 5.805, 26.317], [3.616, 9.304, 26.315], [6.28, 4.057, 25.217], [1.834, 8.131, 19.218], [10.144, 5.845, 22.542], [10.206, 9.231, 22.576], [2.143, 9.306, 24.927], [4.26, 3.245, 19.191], [0.826, 7.594, 23.151], [5.791, 4.03, 23.023], [2.94, 0.894, 19.766], [9.849, 8.615, 17.704], [6.172, 2.298, 21.216], [0.666, 1.967, 20.864], [0.666, 4.026, 23.076], [7.859, 8.683, 17.526], [1.029, 0.556, 25.216], [8.867, 2.306, 26.317], [10.162, 4.061, 26.686], [10.116, 2.313, 24.731], [8.751, 5.633, 20.988], [7.721, 7.555, 26.741], [1.03, 7.556, 25.214], [8.866, 9.305, 26.316], [2.47, 7.554, 26.74], [10.114, 9.315, 24.73], [10.114, 5.814, 24.73], [5.036, 9.188, 22.561], [3.647, 0.196, 22.275], [6.026, 0.552, 23.086], [9.845, 1.869, 19.222], [2.143, 5.804, 24.927], [2.623, 6.606, 20.464], [6.28, 7.556, 25.216], [9.591, 8.68, 20.581], [6.28, 0.555, 25.215], [2.902, 2.454, 22.014], [7.393, 5.805, 24.929], [10.162, 7.561, 26.686], [3.306, 4.145, 15.214], [3.616, 2.305, 26.317], [4.865, 2.311, 24.733], [4.911, 4.06, 26.688], [4.911, 0.557, 26.688], [4.864, 5.814, 24.732], [1.929, 2.859, 17.478], [5.745, 8.651, 17.188], [3.798, 7.705, 21.883], [6.328, 8.936, 13.806], [9.866, 1.032, 14.901], [1.201, 4.331, 17.849], [0.677, 5.05, 16.422], [1.271, 9.854, 21.169], [4.818, 2.18, 13.963], [8.556, 1.475, 15.819], [3.356, 7.297, 16.572], [10.326, 3.935, 18.873], [2.077, 1.965, 14.733], [0.597, 0.434, 18.663], [3.452, 4.463, 12.774], [3.167, 3.004, 14.002], [2.314, 5.363, 18.69], [5.693, 2.7, 16.923], [7.544, 7.556, 19.029], [7.841, 8.158, 13.938], [5.612, 5.831, 16.96], [4.379, 7.047, 19.156], [0.323, 9.136, 19.181], [6.089, 7.561, 23.141], [7.762, 0.085, 16.437], [5.728, 2.656, 18.611], [3.526, 5.126, 21.453], [9.035, 9.438, 13.1], [6.273, 5.868, 21.167], [8.082, 7.817, 15.764], [0.883, 6.074, 21.045], [5.941, 0.983, 19.045], [2.222, 0.931, 21.256], [4.767, 7.2, 17.468]]}, "structure_after_r2SCAN": {"cell_angstrom": [10.5, 10.5, 32.0], "elements": "O Si O Si O O O Si Si Si Si O O O O O O O Si O O O O O O O O Si Si O O O Si Si Si Si O O O O O Si O Si Si O O Si O O O Si Si Si O O Si O O O O O O O O O O Si Si O O Si O O O Hf Hf O O O O Hf Hf O O Hf O O O Hf Hf O Hf O O O O O O Hf Hf Hf O Hf Hf O O O O O O O O O Hf Hf Hf O O O O Hf Hf O O O Hf O O Hf O Hf Hf O Hf O O O O Hf O O O O O O O O O Tc O O O Tc O O O O O Tc O O O Nb O O Nb O O Tc O O O O O O Tc Tc", "tags": "0001110010001000011100110010001011000011000011100001111111001111101111101221112211222212211111211122221112111111111222212222221111212121221222221111111111111111111111111111111111", "positions_angstrom": [[5.39, 8.342, 5.89], [2.246, 3.444, 5.973], [2.34, 6.485, 7.958], [2.32, 8.953, 11.569], [9.223, 5.163, 10.796], [7.934, 6.474, 13.202], [1.194, 2.421, 5.256], [0.856, 8.887, 6.472], [7.955, 4.431, 10.106], [4.861, 2.137, 6.588], [2.404, 6.354, 6.328], [0.125, 1.775, 7.581], [9.54, 9.378, 10.492], [1.341, 10.381, 6.034], [5.27, 7.155, 8.205], [6.27, 3.005, 6.6], [5.158, 4.375, 8.448], [3.282, 3.624, 10.039], [1.473, 1.256, 11.33], [5.448, 6.572, 12.674], [3.773, 2.955, 5.681], [7.704, 4.504, 8.484], [7.477, 2.388, 14.873], [3.756, 6.068, 10.834], [3.962, 6.274, 5.96], [1.108, 8.76, 8.069], [2.388, 8.22, 10.126], [6.443, 4.4, 7.453], [5.823, 9.786, 6.503], [7.312, 9.922, 5.914], [7.345, 0.314, 10.285], [1.628, 7.661, 5.734], [6.734, 5.624, 12.526], [6.961, 1.766, 10.85], [0.986, 2.712, 8.561], [5.941, 8.342, 9.061], [6.418, 5.698, 6.461], [5.719, 9.681, 8.132], [2.562, 0.049, 11.4], [0.868, 8.731, 12.241], [4.353, 1.982, 8.139], [0.433, 1.247, 6.077], [5.031, 0.62, 6.03], [8.786, 10.09, 6.467], [10.071, 9.677, 11.998], [5.274, 8.252, 10.528], [3.484, 8.241, 12.416], [1.553, 7.498, 8.971], [9.752, 8.802, 6.204], [9.444, 0.815, 5.615], [1.853, 4.984, 5.638], [3.019, 4.691, 11.232], [0.216, 5.169, 10.218], [4.507, 7.29, 11.593], [0.06, 0.732, 11.939], [1.932, 2.504, 12.262], [6.415, 2.687, 13.642], [5.554, 2.382, 10.347], [0.121, 3.906, 9.208], [8.699, 10.322, 8.082], [7.537, 8.316, 9.295], [6.774, 5.174, 10.949], [6.586, 4.235, 13.35], [0.337, 6.621, 9.53], [1.399, 1.741, 9.795], [2.088, 3.343, 7.572], [1.419, 4.992, 11.282], [8.31, 9.734, 9.528], [4.584, 3.099, 9.269], [8.087, 2.85, 10.458], [6.854, 1.684, 12.47], [5.295, 6.881, 6.603], [1.038, 0.108, 23.394], [7.933, -0.024, 27.007], [7.605, 8.726, 25.194], [7.93, 6.806, 21.282], [4.995, 1.573, 22.944], [8.867, 1.839, 21.02], [10.374, -0.019, 26.956], [5.077, 8.732, 24.998], [9.101, 7.096, 22.91], [7.577, 3.52, 21.662], [1.243, 3.476, 25.483], [2.682, 3.474, 27.009], [5.124, 6.98, 26.956], [9.079, 5.226, 26.583], [8.731, 3.18, 23.2], [7.933, 3.476, 27.011], [2.356, 1.726, 25.195], [10.185, 1.794, 22.911], [7.558, 0.048, 21.299], [8.966, 1.933, 17.57], [5.08, 5.342, 22.84], [6.717, 8.693, 21.405], [2.683, -0.025, 27.009], [8.539, -0.331, 19.401], [7.16, 3.235, 19.491], [9.068, -0.204, 22.568], [7.605, 1.727, 25.196], [3.828, 5.225, 26.584], [3.829, 8.724, 26.582], [6.493, 3.477, 25.484], [2.216, 7.589, 19.422], [10.462, 5.32, 22.768], [10.497, 8.677, 22.836], [2.355, 8.726, 25.194], [4.398, 2.726, 19.098], [1.084, 7.039, 23.405], [5.993, 3.46, 23.285], [3.135, 0.424, 20.004], [10.117, 8.078, 18.012], [6.32, 1.724, 21.476], [0.828, 1.36, 21.133], [0.845, 3.45, 23.298], [8.143, 8.504, 17.981], [1.242, -0.024, 25.483], [9.079, 1.726, 26.584], [10.374, 3.481, 26.953], [10.328, 1.733, 24.999], [9.002, 5.022, 21.317], [7.934, 6.976, 27.008], [1.243, 6.976, 25.481], [9.078, 8.726, 26.583], [2.683, 6.974, 27.007], [10.327, 8.735, 24.997], [10.327, 5.235, 24.997], [5.236, 8.605, 22.826], [3.896, -0.323, 22.517], [6.278, -0.023, 23.317], [9.944, 1.255, 19.415], [2.355, 5.224, 25.194], [2.946, 6.017, 20.641], [6.493, 6.976, 25.483], [9.972, 8.156, 20.844], [6.492, -0.025, 25.482], [3.09, 1.915, 22.29], [7.606, 5.225, 25.197], [10.374, 6.981, 26.954], [2.573, 3.75, 14.927], [3.828, 1.725, 26.585], [5.078, 1.732, 25.0], [5.123, 3.48, 26.956], [5.124, -0.023, 26.955], [5.077, 5.234, 24.999], [2.243, 2.589, 17.182], [6.023, 8.35, 17.701], [4.041, 7.124, 22.095], [6.374, 8.789, 14.207], [9.6, 0.755, 15.284], [1.436, 3.856, 17.977], [0.655, 4.786, 16.817], [1.636, 9.276, 21.43], [4.903, 2.327, 14.12], [8.255, 1.287, 16.112], [3.639, 7.169, 16.856], [10.747, 3.128, 19.084], [2.486, 1.206, 14.307], [0.764, -0.094, 18.934], [3.71, 4.11, 12.595], [3.103, 2.696, 13.8], [2.568, 4.821, 18.864], [6.264, 2.16, 17.096], [7.878, 7.187, 19.326], [7.96, 8.144, 14.204], [5.908, 5.637, 16.887], [4.722, 6.374, 19.323], [0.676, 8.549, 19.422], [6.298, 6.99, 23.41], [7.464, -0.126, 16.59], [5.956, 2.167, 18.791], [3.807, 4.53, 21.652], [9.007, 9.41, 13.16], [6.528, 5.311, 21.456], [8.342, 7.926, 16.019], [1.185, 5.572, 21.266], [6.104, 0.526, 19.298], [2.405, 0.432, 21.493], [5.068, 6.864, 17.683]]}, "run_times": ["melt and quench of 2 cells with the learned potential PET-MAD, 64 runs (178 atoms): 2,289 to 5,426 s each on 4 vCPUs (AMD EPYC, Intel Xeon).", "r²SCAN relaxation, 127 runs (178 atoms): 216 to 880 s each on 16 vCPUs (AMD EPYC, Intel Xeon).", "HSE06 single point, 4 runs (178 atoms): 954 to 1,669 s each on 16 vCPUs (AMD EPYC, Intel Xeon)."]}